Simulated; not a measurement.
{"formula": "Ni4Cu3Si", "space_group": "I4/mmm", "property": "Bader charges", "method": {"name": "r²SCAN, with Bader's analysis of the density", "program": "our DFT code", "known_error": "In our tests on over 100 crystals, our DFT code's and VASP's mean charges of an element differed by 0.01 e in the median, and by about 0.3 e at most, in perchlorates, where our DFT code's match a calculation with all the electrons."}, "notes": ["A Bader charge is not an oxidation state: in a salt it's usually smaller, and in an alloy it also counts how the atoms share the space.", "Our own script averages the atoms' charges, and gives any maximum of the density on a bond between two like atoms of a non-metal or metalloid to those atoms.", "Electrons between the atoms, as in an electride, count as an atom's unless the density has a maximum there."], "values": {"mean_charges_e": {"Ni": -0.14, "Cu": 0.04, "Si": 0.43}, "mean_basin_volumes_Å3": {"Ni": 10.9, "Cu": 10.6, "Si": 10.8}}, "structure": {"cell": {"a": 3.691, "c": 12.679}, "sites": [["Ni", "8g", 0, 0.5, 0.1196], ["Cu", "2a", 0, 0, 0], ["Cu", "4e", 0, 0, 0.2489], ["Si", "2b", 0, 0, 0.5]], "relaxed_in": "r²SCAN", "starting_structure": "a calculated one from the Alexandria database"}, "ground_state": {"method": "r²SCAN", "program": "our DFT code", "energy_above_hull_meV_per_atom": 53, "magnetic_order": "none"}, "run_times": {"this_property": ["Our DFT code, r²SCAN single point with Bader charges (8 atoms, 1,125 k-points): 35 s on 4 vCPUs (AMD EPYC)."]}}